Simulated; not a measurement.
{"formula": "NiHfTe", "space_group": "Cmcm", "property": "Bader charges", "method": {"name": "r²SCAN+rVV10, with Bader's analysis of the density", "program": "our DFT code", "known_error": "In our tests on over 100 crystals, our DFT code's and VASP's mean charges of an element differed by 0.01 e in the median, and by about 0.3 e at most, in perchlorates, where our DFT code's match a calculation with all the electrons."}, "notes": ["A Bader charge is not an oxidation state: in a salt it's usually smaller, and in an alloy it also counts how the atoms share the space.", "Our own script averages the atoms' charges, and gives any maximum of the density on a bond between two like atoms of a non-metal or metalloid to those atoms.", "Electrons between the atoms, as in an electride, count as an atom's unless the density has a maximum there.", "The values leave out spin–orbit coupling."], "structure": {"cell": {"a": 3.351, "b": 19.064, "c": 3.963}, "sites": [["Ni", "4c", 0, 0.0345, 0.25], ["Hf", "4c", 0, 0.4268, 0.25], ["Te", "4c", 0, 0.166, 0.25]], "relaxed_in": "r²SCAN+rVV10", "starting_structure": "a calculated one from the Alexandria database"}, "values": {"mean_charges_e": {"Ni": -1.01, "Hf": 1.67, "Te": -0.66}, "mean_basin_volumes_Å3": {"Ni": 14.5, "Hf": 14.1, "Te": 34.6}}, "ground_state": {"method": "r²SCAN+rVV10", "program": "our DFT code", "energy_above_hull_meV_per_atom": 108, "magnetic_order": "none"}, "run_times": {"this_property": ["Our DFT code, r²SCAN+rVV10 single point with Bader charges (6 atoms, 720 k-points): 31 s on 4 vCPUs (AMD EPYC)."]}}